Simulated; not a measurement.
{"formula": "MnO(PO4)", "space_group": "C2/c", "property": "band gap", "method": {"name": "HSE06, without phonons or spin–orbit coupling", "program": "dft", "known_error": "In our tests on 44 magnetic insulators of 3d metals, HSE06 missed the measured gap, mostly an edge of absorption, by 0.7 eV on average, and was usually too wide."}, "notes": ["Whether the gap is direct is judged in the zone of the magnetic cell, which is twice as large as the crystal's primitive cell and folds its bands.", "The remaining notes are on the crystal's structure and ground state.", "A non-collinear magnetic order, of which none was calculated, may be lower.", "r²SCAN+U can choose the wrong magnetic order, or give one to a crystal that really has none."], "caution": "The crystal's structure or ground state is in some doubt; see the notes after the results.", "values": {"band_gap_eV": 2.21, "gap_type": "indirect, but nearly direct", "least_direct_gap_eV": 2.23, "sizes_of_the_largest_moments_within_atomic_spheres_μB": {"Mn": 2.58, "O": 0.83}}, "structure": {"cell": {"a": 7.088, "b": 7.048, "c": 7.063, "beta": 119.26}, "sites": [["Mn", "4c", 0.25, 0.25, 0], ["P", "4e", 0, 0.1249, 0.25], ["O", "4e", 0, 0.6621, 0.25], ["O", "8f", 0.1052, 0.2627, 0.1598], ["O", "8f", 0.1717, 0.0041, 0.4333]], "relaxed_in": "r²SCAN+U (U = 1.7 eV on Mn)", "starting_structure": "a calculated one from the Open Quantum Materials Database"}, "ground_state": {"method": "r²SCAN+U", "program": "dft", "energy_above_hull_meV_per_atom": 165, "band_gap_eV": 0.6, "magnetic_order": "antiferromagnetic"}, "notes_on_the_results": {"notes": ["The remaining notes are on the crystal's structure and ground state.", "In its magnetic order, a distortion shifts atoms by up to 0.01 Å, which is averaged out in the structure that is given."]}, "run_times": {"this_property": ["HSE06 single point with band energies (28 atoms, 30 k-points, bands at 9 k-points, spin-polarised): 62 s on 16 vCPUs (AMD EPYC)."]}}